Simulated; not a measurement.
{"formula": "Cu2Ag4Au5", "space_group": "Pbam", "property": "plasma frequency and Fermi velocity", "method": {"name": "r²SCAN", "program": "The DFT code and BoltzTraP2 26.3.1", "known_error": "In our tests on 28 metals, its plasma frequencies missed the measured ones by 13% in the median and were mostly too high, most of all in the magnets Fe and FeSn, at 1.7 and 2.6 times the measured."}, "notes": ["BoltzTraP2 interpolated the bands from 1870 irreducible k-points. The sums over the Fermi surface are at 300 K, without spin–orbit coupling. The plasma frequency is Drude's, unscreened. All electrons are taken to have one mean free path λ, which isn't calculated. Correlations that make electrons heavier are left out."], "structure": {"cell": {"a": 7.318, "b": 17.349, "c": 2.858}, "sites": [["Cu", "4g", 0.0487, 0.3107, 0], ["Ag", "4g", 0.068, 0.8474, 0], ["Ag", "4g", 0.2055, 0.5742, 0], ["Au", "2b", 0, 0, 0.5], ["Au", "4h", 0.1439, 0.4323, 0.5], ["Au", "4h", 0.2503, 0.2172, 0.5]], "relaxed_in": "r²SCAN", "starting_structure": "a calculated one from the Alexandria database"}, "values": {"plasma_frequency_eV": 6.23, "rms_fermi_velocity_1e5_m_per_s": 9.62, "resistivity_times_mean_free_path_1e-16_ohm_m2": 12.9, "lowest_plasma_frequency_eV": 5.22, "highest_plasma_frequency_eV": 7.41, "resistivity_times_mean_free_path_along_best_axis_1e-16_ohm_m2": 8.7, "resistivity_times_mean_free_path_along_worst_axis_1e-16_ohm_m2": 19.1}, "ground_state": {"method": "r²SCAN", "program": "dft", "energy_above_hull_meV_per_atom": 22, "magnetic_order": "none"}, "notes_on_the_results": {"notes": ["The plasma frequency is 7.41 eV along c, 5.87 along a and 5.22 along b, with a root mean square of 6.23. On their own k-mesh, these sums have 0.26 states per eV and atom at the Fermi level.", "The resistivity times λ is 8.70 × 10⁻¹⁶ Ω m² along c, 15.2 along a and 19.1 along b, with a harmonic mean of 12.9."]}, "run_times": {"this_property": ["r²SCAN single point with band energies, 14 runs (22 atoms, 132 k-points): from 33 s (bands at 54 k-points) to 2.8 min (bands at 320 k-points) on 16 vCPUs (Intel Xeon), summing to 24 min.", "BoltzTraP2, band interpolation and Boltzmann transport, 5 runs (22 atoms, 18 bands): from 21 s (54 irreducible k-points) to 65 s (1,870 irreducible k-points) on 4 vCPUs (AMD EPYC), summing to 2.8 min.", "Together these used 6.5 vCPU-hours."]}}